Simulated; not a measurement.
{"formula": "Mg3CdCl8", "space_group": "R-3m", "property": "relaxed structure and formation energy", "method": {"name": "r²SCAN+rVV10", "program": "dft", "known_error": "On layered crystals in our tests, it missed measured formation enthalpies by 0.08 eV per atom and volumes by 1.9% on average. Its competing phases and elements may have used any of our builds. Put on one zero, their energies agreed within 0.13 meV per atom in nine of ten, but about one magnetic run in fifty ended in another state."}, "notes": ["A learned potential took the relaxation's first steps, and DFT finished it. No distortion of lower symmetry was looked for, except any that an order of spins or orbitals brings, so the crystal may be unstable against one.", "The hull is built from a list of measured and predicted phases of these elements, in the same method. Most of those were relaxed by a learned potential and then loosely by DFT, which in a few left the potential's cell as it was.", "A label such as Cl1 counts that element's sites, in the structure's order.", "The formation energy is relative to hcp Mg, hcp Cd and Cl₂ molecules.", "The gap of a halide in r²SCAN+rVV10 is typically 25 to 35% too narrow, by our tests."], "values": {"formation_energy_eV_per_atom": -2.021, "energy_above_hull_meV_per_atom": 8, "cohesive_energy_eV_per_atom": 3.46, "band_gap_eV": 4.8, "gap_is_direct": false, "least_direct_gap_eV": 4.83, "density_g_per_cm3": 2.84, "volume_Å3_per_atom": 22.86, "magnetic_order": "none", "dimensions_of_bonding": 2, "is_polar": false, "nearest_neighbours_Å": {"Mg–Cl": 2.51, "Cd–Cl": 2.61}, "neighbours": {"Mg": "6 Cl (4 at 2.51 and 2 at 2.53 Å) [MgCl₆ octahedron, angles 86 to 94°]", "Cd": "6 Cl at 2.61 Å [CdCl₆ octahedron, angles 86 to 94°]", "Cl1": "3 Mg at 2.53 Å", "Cl2": "2 Mg at 2.51 Å and 1 Cd at 2.61 Å"}, "shortest_distances_of_other_pairs_Å": {"Mg–Mg": 3.68, "Mg–Cd": 3.68}, "lowest_mixture_of_other_formulas": [{"formula": "MgCl2", "space_group": "R-3m", "share_of_atoms": 0.75, "formation_energy_eV_per_atom": -2.229, "structure_is_from": "the Materials Project"}, {"formula": "CdCl2", "space_group": "R-3m", "share_of_atoms": 0.25, "formation_energy_eV_per_atom": -1.429, "structure_is_from": "the Materials Project"}], "energy_above_that_mixture_meV_per_atom": 8}, "structure": {"cell": {"a": 7.364, "c": 17.52}, "sites": [["Mg", "9d", 0.5, 0, 0.5], ["Cd", "3b", 0, 0, 0.5], ["Cl", "6c", 0, 0, 0.2446], ["Cl", "18h", 0.1601, 0.8399, 0.0873]], "relaxed_in": "r²SCAN+rVV10", "before_relaxation": {"source": "a calculated one from the Alexandria database", "space_group": "C2/m", "cell": {"a": 12.94, "b": 7.467, "c": 7.868, "beta": 123.87}, "sites": [["Mg", "2a", 0, 0, 0], ["Mg", "4e", 0.25, 0.25, 0], ["Cd", "2b", 0, 0.5, 0], ["Cl", "4i", 0.2376, 0, 0.2094], ["Cl", "4i", 0.2538, 0, 0.7858], ["Cl", "8j", 0.0143, 0.2394, 0.7858]]}}, "notes_on_the_results": {"notes": ["The crystal's relaxation began in space group C2/m with 12 atoms in the primitive cell, and ended within 0.03 Å of the higher symmetry of space group R-3m.", "Through its 6 Cl, Mg shares edges with 4 Mg and 2 Cd. Through its 6 Cl, Cd shares edges with 6 Mg.", "The strongest bonds, judged by their lengths, form layers, and the shortest contact between those is Cl–Cl at 3.68 Å.", "No other structure of this formula was found to lie lower.", "No moments survive from a start with parallel spins.", "The band gap is indirect, from the zone-boundary point k = (0, 0.5, 1) to Γ. The least direct gap lies at Γ. Here k is in the reciprocal axes of the conventional cell."]}, "run_times": {"relaxation_and_ground_state": ["The learned potential PET-MAD, first guess at the structure, which DFT may not use (12 atoms): 14 s on 4 vCPUs (Intel Xeon).", "r²SCAN+rVV10 single point (12 atoms, 3×3×3 k-mesh, spin-polarised): 20 s on 4 vCPUs (Intel Xeon).", "r²SCAN+rVV10 relaxation, 2 runs (12 atoms): 6 s (3×3×3 k-mesh, 7 steps) and 11 s (5×5×5 k-mesh, 2 steps) on 16 vCPUs (Intel Xeon).", "r²SCAN+rVV10 single point with band energies (12 atoms, 36 k-points, bands at 78 k-points): 7 s on 16 vCPUs (Intel Xeon).", "r²SCAN+rVV10 single point with band energies (12 atoms, 36 k-points, bands at 32 k-points): 14 s on 4 vCPUs (Intel Xeon).", "Together these used 9.6 vCPU-minutes."]}}